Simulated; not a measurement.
{"formula": "KNaNbOF5", "space_group": "Pna2_1", "property": "large polarons", "method": {"name": "r²SCAN, by Fröhlich's model and Feynman's solution of it, from the band masses, the Born charges and the vibrations at Γ", "program": "dft", "known_error": "In our tests on six simple semiconductors and halides, the electrons' coupling lay within 20% of the value that follows from measurements in five (listed by Devreese, arXiv:cond-mat/0004497) and was half of it in CuCl (whose measured phonon we took from memory), and holes, edges of d or f bands and compounds of Pb, Bi or Po weren't tested."}, "notes": ["The remaining notes are on the crystal's structure and ground state.", "In a wide-gap oxide of Ti, V, Nb, Ta, Mo or W, the gap in r²SCAN is typically 0 to 15% below the measured edge of absorption, by our tests."], "structure": {"cell": {"a": 11.837, "b": 5.884, "c": 8.143}, "sites": [["K", "4a", 0.0402, 0.0331, 0], ["Na", "4a", 0.1374, 0.5508, 0.246], ["Nb", "4a", 0.1519, 0.5412, 0.7394], ["O", "4a", 0.2209, 0.902, 0.199], ["F", "4a", 0.003, 0.2842, 0.2762], ["F", "4a", 0.0467, 0.285, 0.705], ["F", "4a", 0.126, 0.647, 0.5152], ["F", "4a", 0.1396, 0.4641, 0.9727], ["F", "4a", 0.2116, 0.837, 0.8019]], "relaxed_in": "r²SCAN", "starting_structure": "a measured one from the Crystallography Open Database"}, "values": {"electron_frohlich_coupling": null, "electron_polaron_binding_meV": null, "electron_polaron_mass_m_e": null, "hole_frohlich_coupling": null, "hole_polaron_binding_meV": null, "hole_polaron_mass_m_e": null, "mean_longitudinal_polar_phonon_meV": 44}, "ground_state": {"method": "r²SCAN", "program": "dft", "energy_above_hull_meV_per_atom": 4, "magnetic_order": "none"}, "notes_on_the_results": {"notes": ["ε∞ is 2.12 and ε₀ is 5.57, and 1/ε∞ − 1/ε₀, as a mean over directions, is 0.291. The longitudinal polar modes that screen most lie between 18 and 77 meV. One mean stands for them only roughly.", "Electrons, at Γ: their bands are flat in some direction, so they have no mass, and the model doesn't apply.", "Holes, at Γ: their bands are flat in some direction, so they have no mass, and the model doesn't apply."]}, "run_times": {"this_property": ["r²SCAN DFPT Γ-point phonons, permittivity and Born charges with their ground state (36 atoms, 16 k-points, further k-points of its own for the field's response): 7 s on one H100 GPU.", "r²SCAN single point with band energies (36 atoms, 16 k-points, bands at 56 k-points): 63 s on 16 vCPUs (Intel Xeon).", "r²SCAN single point with band energies, 4 runs (36 atoms, 16 k-points): from 30 s (bands at 1 k-point) to 43 s (bands at 6 k-points) on 4 vCPUs (Intel Xeon), summing to 2.6 min.", "Together these used 27 vCPU-minutes and 7 s of an H100."]}}